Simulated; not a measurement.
{"formula": "Li3P", "space_group": "P6_3/mmc", "property": "point defect", "of": {"defect": "N on P's site"}, "method": {"name": "r²SCAN supercell at one k-point, searched from several starting structures in PBEsol, corrected for its size, and set against HSE06's band edges", "program": "VASP 6.6.1, with our DFT code for the band edges and the permittivity, and pydefect 0.10.1 for the correction"}, "notes": ["Charges from +2 to −2 were calculated, in a supercell of 64 atoms whose images lie 10.5 Å apart. There, at one mean-value k-point, away from Γ, VASP relaxed 17 defect structures with PBEsol, and then, with r²SCAN, the best at each charge that the defect held. A relaxation stops, often at its first step in the second functional, once it is predicted to gain under 4 meV more in the first or 8 meV in the second, and that gain is counted. One that runs out of steps may have up to 50 meV left. The size correction (after Kumagai and Oba) uses a static permittivity of 10.9 to 11.0 by axis.", "Aligned by the mean electrostatic potential, HSE06's valence-band top lies 0.32 eV below r²SCAN's, and its conduction-band bottom 0.13 eV below r²SCAN's, whose gap is 1.11 eV with the supercell's settings. Unless it is said below, a deep level stays put while those edges move, so its depth changes by that edge's shift.", "N₂ is taken as no richer than at 1000 K and 1 bar, and all else is at 0 K.", "An electron that might trap itself beside it wasn't sought. Only the nearest neighbours are listed, so longer bonds may be left out."], "caution": "The crystal's structure or ground state is in some doubt; see the notes after the results.", "structure": {"cell": {"a": 4.229, "c": 7.557}, "sites": [["Li", "2b", 0, 0, 0.25], ["Li", "4f", "1/3", "2/3", 0.5843], ["P", "2c", "1/3", "2/3", 0.25]], "relaxed_in": "r²SCAN", "starting_structure": "a measured one from the Crystallography Open Database"}, "values": {"host_band_gap_eV": 1.3, "stable_charges": [0], "transition_levels": [], "formation_energy_with_fermi_level_at_valence_band_top_eV": {"0": 0.66}, "formation_energy_with_fermi_level_in_mid_gap_eV": 0.66, "growth_for_these_energies": {"favours_the_defect": "most", "chemical_potentials_from_elements_at_0_K_eV": {"N": -1.78, "P": -3.19}, "in_equilibrium_with": ["solid Li₃N from the Materials Project"]}}, "ground_state": {"method": "r²SCAN", "program": "our DFT code", "energy_above_hull_meV_per_atom": 0, "magnetic_order": "none"}, "notes_on_the_results": {"notes": ["The defect is neutral at every Fermi level, with no level in the gap.", "At a charge of 0, it has 11 Li at 2.02 to 2.94 Å, where P had 11 Li at 2.44 to 2.74 Å.", "Where this defect's charge is +2, an atom has left its site, or a carrier lies some way off, so the defect has no clear centre. The size correction's point charge is then put at whichever of several places, among the defect's parts, makes the correction largest. One point charge describes so extended a defect only roughly, so that energy and its levels are less sure.", "At one or more charges, the potentials at the distant atoms, on which the correction for the supercell's size is aligned, disagree among themselves. So that correction is unusually uncertain there, and the values that it's likeliest to spoil aren't given.", "The remaining notes are on the crystal's structure and ground state.", "Learned potentials relaxed some other structures of this formula and put them higher, and DFT didn't calculate them, so one may still be lower.", "At its size, the gap in r²SCAN is typically 20 to 40% too narrow, by our tests, and can be under half the real one."], "on_the_method": {"known_error": "This sort of defect wasn't checked systematically, but donors' levels deeper than 0.1 eV were 0.4 eV from measured ones on average, and anion vacancies' 0.6 eV; formation energies were 0.5 eV off for Schottky and Frenkel pairs, nearly all in halides, and a like calculation of neutral oxygen vacancies was 0.8 eV off."}}, "run_times": {"this_property": ["Our DFT code, r²SCAN single point (8 atoms, 108 k-points): 4 s on 4 vCPUs (Intel Xeon).", "Our DFT code, HSE06 single point with band energies (8 atoms, 196 k-points, bands at 2 k-points): 25 s on 16 vCPUs (Intel Xeon).", "Our DFT code, r²SCAN single point with band energies (8 atoms, 196 k-points, bands at 4 k-points): 6 s on 4 vCPUs (Intel Xeon).", "Our DFT code, r²SCAN DFPT Γ-point phonons, permittivity and Born charges with their ground state (8 atoms, 196 k-points, further k-points of its own for the field's response): 17 s on 16 vCPUs (Intel Xeon).", "pydefect, finite-size charge corrections, 18 runs: 2 to 3 s each on 4 vCPUs (AMD EPYC), summing to 38 s.", "Its runs, timed or not, include those on the perfect crystal, and any on an element, but not those behind its hull of competing phases."]}}